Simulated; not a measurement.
{"step": "Cu(hfac)(cod)* + H* → Cu(cod)* + Hhfac*", "abbreviations": {"cod": "1,5-cyclooctadiene, C8H12", "Hhfac": "hexafluoroacetylacetone (enol), C5H2O2F6", "hfac": "hexafluoroacetylacetonate, C5HO2F6"}, "face": "Cu(111)", "about": "Part of a network of reactions for the thermal atomic layer deposition of Cu on itself. The slab was cut from the crystal at rev-vdW-DF2's lattice (a = 3.608 Å), and is 6.2 Å thick, with its lowest 50% of atoms held. In rev-vdW-DF2's tests of this slab with Cl, CO and an adatom, a finer k-mesh than the energies' moved an energy of adsorption by up to 0.02 eV (1.4%), a wider cell (where the site was the same) by 0.03 eV (2.2%), and more held layers by 0.04 eV (3.0%), where the percentages are of those energies' mean size.", "method": "Plane-wave PAW DFT in our DFT code. rev-vdW-DF2 made the structures and vibrations, from starts that learned potentials proposed, and r²SCAN+rVV10, optB88-vdW and RPBE are single points on those structures. optB88-vdW is close kin to rev-vdW-DF2, so their agreement shows little, and RPBE has no dispersion, so it binds large fragments too weakly. A star marks what is adsorbed. Each fragment is alone in its cell on a clean face, where a film that grows is crowded and rough. Energies are electronic, with no zero-point energy unless they say so. The slab is Cu100, with its lowest 50 atoms held, in a cell of 1.41 nm² by 25 Å, with a dipole correction. Its k-mesh is 2×2 shifted for structures and 3×3 shifted for energies, which are extrapolated from a Gaussian smearing of 0.2 eV. Each energy had a search for lower electronic states. rev-vdW-DF2's also tested for a magnet, and the other methods have spin only where it found one. Wavenumbers are with the slab held still, so by the reduced mass the stretch of a bond to one of its atoms is too low, by up to about half where that atom is much the lighter. Reactants and products are each at their lowest found, and apart, from runs that aren't among those timed here. For a metal complex that any cycle doses, a whole silane, H2, O2, O3 and N2O, that is only among the forms in which it lands from the gas. Atoms count as bonded within 1.22 times the sum of their covalent radii plus 0.1 Å, and hollows of different stacking aren't told apart.", "search": "The learned potential PET-MAD began 32 scans, and refined the lowest. Another learned potential climbed from 32 copies of the lowest tops. DFT tried 3 of the lowest paths, and a lower one may exist. Moves between sites and conformers are taken to be faster than the step. One calculator jumped between all these structures, which is the likely cause of any warning on its trajectory's energy.", "known_errors": ["Against 15 barriers of small molecules on Ru, Rh, Ir and NiAl, derived from measurements (three are those of functionals that match molecular beams, one of them RPBE), the mean absolute error was 0.41 eV (46% of the mean size) in rev-vdW-DF2, 0.50 (55%) in r²SCAN+rVV10, 0.35 (39%) in optB88-vdW and 0.16 (18%) in RPBE. On average rev-vdW-DF2 put the 7 from the gas 0.56 eV (77%) too low, the 5 splittings on the surface 0.29 eV (31%) too low and the 3 recombinations 0.28 eV (22%) too high. In rev-vdW-DF2, 29 differences between them of over 0.2 eV (0.87 on average) were 58% off, and 86% had the right sign. So rev-vdW-DF2 missed our pass mark (0.2 eV and 25%, with differences under 50% off and 85% right in sign). RPBE met it. Trends between faces are barely tested. No measured case had a halogen, a precursor or a large ligand, or was on Mo or a silicide.", "In all 26 whole reactions that were checked against tabulated enthalpies (of metal halides, carbonyls and RuO₄), all four methods put the way from the gaseous precursor to the film too far uphill, by a mean 1.6 to 1.9 eV a molecule (47% to 57% of the mean size). Their spread doesn't show this error, and how it's shared among the steps is unknown.", "A random 162 steps were searched again on PET-MAD alone, about three times as hard and from another seed. In rev-vdW-DF2 its top was over 0.1 eV lower (about 14% of a typical barrier) in 24, and that much higher in 11. Only 10 of the lower ones were converged saddles that lead to the products, and those were at most 0.5 eV lower.", "As a test of the program alone, VASP made r²SCAN+rVV10 single points on the same structures for 1099 steps of smaller fragments without spin. Its barriers differed from our DFT code's by a mean 0.004 eV (0.6% of their mean size), and by at most 0.03."], "outcome": "The top is a saddle that was converged on DFT's forces, with a negative curvature along its mode. DFT relaxations from its two sides gave the structures before and after it. Those could stop at 0.05 eV/Å, so either may be a shelf and no true minimum. It's the highest point of a path of several stages, not all of which DFT followed.", "top_above_the_reactants_eV": {"r²SCAN+rVV10": 0.75, "optB88-vdW": 0.67, "RPBE": 0.97}, "reaction_energy_eV": {"rev-vdW-DF2": -0.01, "r²SCAN+rVV10": 0.2, "optB88-vdW": 0.1, "RPBE": -0.38, "range": "0.58 eV, 336% of their mean size (0.21 eV without RPBE)", "signs": "differ, but only by RPBE's"}, "rates": {"about": "By transition-state theory, at kT/h over the highest in free energy of the top and the two sides, with no tunnelling, diffusion or count of equivalent paths. Where two fragments meet, a constant is per site, and is to be multiplied by both coverages. The adsorbate's atoms vibrate harmonically on a rigid slab, with imaginary modes and those under 50 cm⁻¹ raised to that, which understates the entropy of what is loosely bound.", "°C": [200, 300, 400], "forward": {"rev-vdW-DF2_zero_point_change_to_the_top_eV": -0.12, "rev-vdW-DF2_prefactor_over_the_top_at_300_°C_per_s": "5.4e+13", "log10_rate_constant_per_s": {"rev-vdW-DF2": [8.1, 9.1, 9.9], "r²SCAN+rVV10": [6.9, 8.2, 9.1], "optB88-vdW": [7.7, 8.9, 9.7], "RPBE": [4.6, 6.3, 7.5], "range": [3.5, 2.8, 2.4], "range_without_RPBE": [1.2, 0.9, 0.8]}}, "backward": {"rev-vdW-DF2_zero_point_change_to_the_top_eV": -0.24, "rev-vdW-DF2_prefactor_over_the_top_at_300_°C_per_s": "8.1e+12", "log10_rate_constant_per_s": {"rev-vdW-DF2": [8.4, 9.3, 10.0], "r²SCAN+rVV10": [9.6, 10.3, 10.8], "optB88-vdW": [9.3, 10.0, 10.6], "RPBE": [1.0, 3.2, 4.8], "range": [8.6, 7.1, 6.0], "range_without_RPBE": [1.2, 1.0, 0.8]}}}, "in_rev-vdW-DF2": {"apart": {"Cu(hfac)(cod)*": "Cu to 1 Cu", "H*": "H to 3 Cu", "Cu(cod)*": "Cu to 3 Cu", "Hhfac*": "no bond to the slab"}, "along_the_path": {"before": {"eV_against_the_top_on_the_structures_mesh": -0.53, "parting_Cu1–O27_Å": 2.15, "forming_O22–H36_Å": 2.49, "bonded": "Cu to 3 Cu; C to 1 Cu; H to 3 Cu"}, "top": {"eV_against_the_top_on_the_structures_mesh": 0.0, "parting_Cu1–O27_Å": 2.11, "forming_O22–H36_Å": 1.36, "bonded": "Cu to 3 Cu"}, "after": {"eV_against_the_top_on_the_structures_mesh": -0.9, "parting_Cu1–O27_Å": 4.78, "forming_O22–H36_Å": 1.03, "bonded": "Cu to 3 Cu"}}, "at_the_top": {"bonds_to_the_slab_Å": {"Cu1–Cu(s)": [2.53, 2.54, 2.64]}, "own_bonds_Å": {"C2–C4": 1.35, "C4–C6": 1.5, "C6–C9": 1.55, "Cu1–C12": 2.25, "C9–C12": 1.5, "Cu1–C14": 2.25, "C12–C14": 1.37, "C14–C16": 1.51, "C2–C19": 1.5, "C16–C19": 1.55, "O22–C23": 1.28, "C23–C24": 1.39, "C24–C26": 1.42, "Cu1–O27": 2.11, "C26–O27": 1.25, "C26–C28": 1.56, "C28–F29": 1.36, "C28–F30": 1.36, "C28–F31": 1.34, "C23–C32": 1.54, "C32–F33": 1.34, "C32–F34": 1.36, "C32–F35": 1.36}, "bader_charge_e": -0.15, "bader_charges_e": {"Cu1": 0.45, "C2": -0.07, "C4": -0.07, "C6": 0.05, "C9": 0.04, "C12": -0.09, "C14": -0.09, "C16": 0.05, "C19": 0.05, "O22": -1.06, "C23": 0.78, "C24": -0.06, "C26": 0.89, "O27": -1.14, "C28": 1.73, "F29": -0.62, "C32": 1.74, "F35": -0.62}, "work_function_eV": {"clean": 5.04, "with_it": 4.44}, "d_band_centre_of_the_bonded_atoms_when_clean_eV": -2.45, "largest_move_of_a_slab_atom_Å": 0.1, "wavenumbers_cm-1": "1157i 12 25 30 35 41 43 45 46 53 61 70 72 81 90 100 103 130 143 156 172 187 218 223 231 254 257 295 300 308 331 332 398 413 429 478 482 496 498 544 551 605 629 635 655 664 694 712 718 742 759 804 806 818 822 842 850 891 913 949 964 972 981 1003 1043 1049 1057 1064 1073 1110 1125 1137 1146 1166 1173 1199 1216 1227 1240 1243 1286 1296 1319 1331 1371 1382 1392 1422 1437 1460 1466 1505 1559 1572 1610 2835 2914 2920 2948 2950 2960 2984 2998 3000 3015 3026 3075 3118", "structure_Å": "Cu1 0.00 0.00 2.15; C2 -1.91 0.51 3.66; H3 -2.18 1.42 3.11; C4 -2.36 -0.67 3.16; H5 -2.97 -0.62 2.24; C6 -2.19 -2.02 3.78; H7 -3.04 -2.66 3.49; H8 -2.23 -1.94 4.88; C9 -0.89 -2.74 3.35; H10 -0.70 -3.60 4.03; H11 -1.05 -3.19 2.35; C12 0.36 -1.91 3.27; H13 1.14 -2.31 2.61; C14 0.71 -0.87 4.09; H15 1.73 -0.48 3.98; C16 -0.08 -0.37 5.27; H17 -0.55 -1.23 5.78; H18 0.61 0.07 6.00; C19 -1.16 0.70 4.95; H20 -1.88 0.74 5.78; H21 -0.68 1.69 4.92; O22 3.30 0.46 2.65; C23 3.63 1.61 3.09; C24 2.86 2.77 3.11; H25 3.35 3.69 3.43; C26 1.44 2.81 3.05; O27 0.60 1.92 2.77; C28 0.81 4.14 3.59; F29 0.79 4.09 4.95; F30 1.52 5.24 3.24; F31 -0.45 4.30 3.17; C32 5.04 1.69 3.70; F33 5.89 0.81 3.14; F34 5.59 2.93 3.59; F35 4.97 1.40 5.03; H36 2.79 0.45 1.39; Cu(s) 1.47 0.77 0.09; Cu(s) 0.17 -1.41 0.03; Cu(s) -1.10 0.80 0.01"}}, "notes": ["Cu(hfac)(cod)* is taken as it lands from the gas, with no full bond from its Cu to the slab. A form with one may be much lower, and may be the one in which it lands on another face.", "Whatever has over nine atoms other than H is in a wider cell than the rest. Each energy is taken against its own cell's clean slab."], "notes_on_the_results": {"doubts": ["The minimum just after the top lies 0.25 eV below the products apart, so the way back from there is that much higher."]}, "run_times": ["a search for a fragment's poses with the learned potential PET-MAD (135 atoms): 1,754 s on 16 vCPUs (AMD EPYC).", "a search for a step's saddles with the learned potential PET-MAD (136 atoms): 3,320 s on 16 vCPUs (AMD EPYC).", "rev-vdW-DF2 search for a saddle and its ends in our DFT code, with the learned potential PET-MAD choosing the steps, 2 runs (136 atoms): 4,271 to 4,946 s each on 16 vCPUs (Intel Xeon).", "rev-vdW-DF2 relaxation of a slab in our DFT code (100 atoms): 52 s on 16 vCPUs (AMD EPYC).", "rev-vdW-DF2 single point on a slab in our DFT code, with a search for lower electronic states, 2 runs (100 atoms): 39 to 812 s each on 16 vCPUs (AMD EPYC, Intel Xeon).", "r²SCAN+rVV10 single point on a slab in our DFT code, with a search for lower electronic states, 2 runs (100 to 136 atoms): 264 to 1,076 s each on 16 vCPUs (AMD EPYC, Intel Xeon).", "optB88-vdW single point on a slab in our DFT code, with a search for lower electronic states, 2 runs (100 to 136 atoms): 194 to 282 s each on 16 vCPUs (Intel Xeon).", "RPBE single point on a slab in our DFT code, with a search for lower electronic states, 2 runs (100 to 136 atoms): 90 to 118 s each on 16 vCPUs (AMD EPYC, Intel Xeon).", "searches for saddles and their ends with a learned potential, and not DFT (136 atoms): 31 s on one shared H100.", "a run of our DFT code that needed more memory (136 atoms): 1,973 s on 16 vCPUs (Intel Xeon).", "rev-vdW-DF2 single point on a slab in our DFT code, with a search for lower electronic states (136 atoms): 1,063 s on 32 vCPUs (Intel Xeon).", "rev-vdW-DF2 force constants of an adsorbate by finite differences in our DFT code, 6 runs (136 atoms): 1,019 to 3,573 s each on 16 vCPUs (AMD EPYC, Intel Xeon)."]}